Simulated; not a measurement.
{"what": "The passage of one Sb atom through graphene with a divacancy rebuilt as three pentagons and three heptagons.", "series": ["Metals through graphene with a divacancy rebuilt as three pentagons and three heptagons (the metal changes)", "Sb through openings in graphene (the opening changes)"], "method": "Plane-wave PAW DFT in our DFT code, with a smooth cutoff about 390 eV, Gaussian smearing of 0.05 eV, a dipole correction and a search for lower electronic states at each minimum and top. Structures, and every value that names no other method, are from r²SCAN+rVV10 on a shifted 2×2 k-mesh, at its own lattice constant. The values of HSE06+rVV10, rev-vdW-DF2, RPBE are single points at those structures, and not their own minima or saddles. HSE06's rVV10 has our DFT code's own fitted damping. RPBE has no dispersion. Each value under energies includes the change that r²SCAN+rVV10 gave on a shifted 4×4 k-mesh. The periodic cell is neutral, with one guest, and the sheet free-standing, with no substrate, metal film or field. Energies are static, with no zero-point or thermal terms, and with collinear spin and no spin–orbit coupling.", "search": "The learned potential PET-MAD-S 1.6 proposed the structures: it dropped the atom on up to ten spots of each face (or of one, where they're alike) and put it at 16 random places in the sheet, all within 2.3 Å of the defect's middle, and relaxed 7 ways through, of which 1 had its minima relaxed in DFT. The minima and tops given here were then relaxed in r²SCAN+rVV10, with every atom free and the cell fixed, the tops by a climbing elastic band. The atom was also dropped into the widest channel in r²SCAN+rVV10 itself. The path is the lowest over all those hops, which may be joined through copies by symmetry. Hops that looked far lower than the highest weren't climbed. No path was tried on which the atom stays behind in place of one of the sheet's, so a lower route may exist. The landings and the path were chosen on the coarser k-mesh. In choosing the deepest minimum, one more within 0.15 eV of the lowest was also compared on the finer one.", "lab_check": "The barriers are unchecked, as we found no measured one for a metal's passage through a known opening. Against related measurements, mostly on supported sheets or bulk crystals, r²SCAN+rVV10 missed two of our marks. Taking a top under the free atom's energy plus 0.3 eV as passable, it gave 4 of 5 reported outcomes (3 of them inferred with DFT's help), but not the only one that was blocked, Au at bilayer silica. For K on graphene it gave a binding 46% (0.46 eV) stronger, and a height just over 7% lower, than those on graphite, against marks of 25% and 7%. It met our marks on 6 bond lengths in graphene's holes (1.2% off on average; 4 are EXAFS fits of N-doped carbon powders) and on adatoms' sites and magnetism (5 of 6 right, but not Co's site).", "known_errors": "The search can miss a lower path or minimum. A second one, with other random starts and twice the effort, moved 5 of 58 random cases' barriers by over 0.1 eV: one down by 0.4 eV (53%), and four up by 8 to 14%. Another learned potential led DFT to a barrier over 0.1 eV lower in 2 of 27 (by 4 to 5%), and to such a deeper minimum in 1 of 28 (by 7% of its binding). Cells about twice as large moved 10 barriers by 0.05 eV on average (1.5% of their mean, but 45% of the smallest), and their binding energies by up to 7%, though the cases that depend most on the k-mesh weren't among them. In 4 cases VASP, on the same structures, differed by up to 0.02 eV in the barrier (at most 8%) and up to 0.13 eV in the binding energy (29% of that one).", "definitions": "A minimum counts if the guest has pulled none of the sheet's atoms from its place and lies within 3.1 Å of the defect's axis, or else only where no other was found. A landing is the lowest such one that an atom dropped from that side relaxed into, which can lie within the sheet, or at which the proposed paths stopped at over 0.5 Å from the middle on that side, if the way from there has the same top. A barrier is the path's top over that landing, so it leaves out the energy to get away again afterwards. The binding energy is the free atom's and the empty sheet's, less that of the deepest minimum that counts, which needn't lie on the path. A height is over the sheet's middle plane, as that lies about the atom. The solid metal is rhombohedral Sb.", "empty_sheet": {"cell": "C70", "unstrained_lattice_constant_A": 2.455, "faces_are_alike": true, "widest_straight_channel_radius_to_the_nuclei_A": 1.59, "buckling_A": 0.01, "cell_moment_muB": {"r²SCAN+rVV10": 0.0, "HSE06+rVV10": 0.0, "rev-vdW-DF2": 0.0, "RPBE": 0.0}, "about_the_moments": "On the finer k-mesh r²SCAN+rVV10 gives the cell 0.72 μB, so these moments, and the splitting of any levels, come partly from the coarser one.", "work_function_of_the_upper_face_eV": 4.74, "about": "This is the lowest form that was found from starts near the plain cut. One whose atoms have hopped to other sites could be lower."}, "free_atom_moment_muB": {"r²SCAN+rVV10": 3.0, "HSE06+rVV10": 3.0, "rev-vdW-DF2": 3.0, "RPBE": 3.0}, "outcome": "In r²SCAN+rVV10 the cell's moment is 2 μB at the upper landing and 0 at the top, so the barrier assumes that the spin changes freely on the way.", "energies": {"barrier_from_above_eV": {"r²SCAN+rVV10": 6.0, "HSE06+rVV10": 6.03, "rev-vdW-DF2": 5.94, "RPBE": 6.09}, "binding_energy_eV": {"r²SCAN+rVV10": 0.81, "HSE06+rVV10": 0.99, "rev-vdW-DF2": 0.88, "RPBE": 0.26}, "top_over_the_free_atom_eV": {"r²SCAN+rVV10": 5.2, "HSE06+rVV10": 5.04, "rev-vdW-DF2": 5.06, "RPBE": 5.83}, "deepest_minimum_over_the_solid_metal_eV": {"r²SCAN+rVV10": 1.99}, "top_over_the_solid_metal_eV": {"r²SCAN+rVV10": 7.99}, "deepest_minimum_over_an_adatom_on_the_perfect_sheet_eV": {"r²SCAN+rVV10": -0.64, "HSE06+rVV10": -0.8, "rev-vdW-DF2": -0.7, "RPBE": -0.34}, "top_over_an_adatom_on_the_perfect_sheet_eV": {"r²SCAN+rVV10": 5.36, "HSE06+rVV10": 5.24, "rev-vdW-DF2": 5.24, "RPBE": 5.75}}, "agreement": {"barrier_from_above": "The 4 functionals span 0.15 eV (2% of r²SCAN+rVV10's value), and agree on the sign.", "binding_energy": "The 4 functionals span 0.73 eV (90% of r²SCAN+rVV10's value), and agree on the sign.", "top_over_the_free_atom": "The 4 functionals span 0.79 eV (15% of r²SCAN+rVV10's value), and agree on the sign."}, "rates": {"about": "log₁₀ of the passages a second of an atom at the upper landing, by Arrhenius's law with an assumed, and not calculated, attempt frequency of 10¹³ per second. It leaves out getting away on the far side, and the atom's leaving by easier ways.", "at_100_C": {"r²SCAN+rVV10": -68.0, "HSE06+rVV10": -68.4, "rev-vdW-DF2": -67.2, "RPBE": -69.3, "spread_in_decades": 2.0}, "at_400_C": {"r²SCAN+rVV10": -31.9, "HSE06+rVV10": -32.1, "rev-vdW-DF2": -31.5, "RPBE": -32.6, "spread_in_decades": 1.1}}, "landing_from_above": {"height_A": 2.42, "nearest_neighbours_A": {"C": [2.29]}, "guest_hirshfeld_moment_muB": 1.68, "guest_bader_charge_e": 0.42, "largest_move_of_a_sheet_atom_A": 0.21, "cell_moment_muB": {"r²SCAN+rVV10": 1.99, "HSE06+rVV10": 2.0, "rev-vdW-DF2": 1.86, "RPBE": 1.94}, "about_the_moments": "On the finer k-mesh r²SCAN+rVV10 gives the cell 1.72 μB, so these moments, and the splitting of any levels, come partly from the coarser one.", "work_function_of_the_upper_face_eV": 4.53}, "top_of_the_path": {"height_A": -0.0, "nearest_neighbours_A": {"C": [2.0, 2.01, 2.02, 2.04]}, "guest_hirshfeld_moment_muB": 0.0, "guest_bader_charge_e": 1.75, "sheet_bonds_opened": ["C–C from 1.52 to 2.97 Å", "C–C from 1.52 to 2.98 Å"], "largest_move_of_a_sheet_atom_A": 1.15, "cell_moment_muB": {"r²SCAN+rVV10": 0.0, "HSE06+rVV10": 0.0, "rev-vdW-DF2": 0.0, "RPBE": 0.0}, "work_function_of_the_upper_face_eV": 4.71, "energy_of_bending_the_sheet_alone_eV": 10.39}, "path": {"about": "From above to below, in r²SCAN+rVV10, without the finer mesh. Energies count from the landing from above, and the images' include the smearing's entropy.", "steps": [{"minimum_eV": 0.0, "height_A": 2.42, "nearest_neighbours_A": {"C": [2.29]}}, {"hop": "not climbed, as it looked far lower than the highest"}, {"minimum_eV": 0.05, "height_A": 2.12, "nearest_neighbours_A": {"C": [2.31, 2.4, 2.4]}}, {"hop": "climbed", "top_eV": 6.02, "images_height_A": [2.12, 2.38, 1.76, 1.36, -0.0, -1.27, -1.68, -2.15, -2.12], "images_eV": [0.05, 0.31, 2.52, 3.99, 6.02, 4.46, 3.24, 0.78, 0.05], "images_cell_moment_muB": [1.0, 2.0, 1.0, 1.0, 0.0, 1.0, 0.0, 1.0, 1.0]}, {"minimum_eV": 0.05, "height_A": -2.12, "nearest_neighbours_A": {"C": [2.31, 2.4, 2.4]}}, {"hop": "not climbed, as it looked far lower than the highest"}, {"minimum_eV": 0.0, "height_A": -2.42, "nearest_neighbours_A": {"C": [2.29]}}], "crosses_this_far_from_the_axis_A": 1.5}, "structures": {"about": "Cartesian positions in Å, from r²SCAN+rVV10, of the guest and of 24 of the sheet's atoms about its way.", "cell": [[14.728, 0.0, 0.0], [-7.364, 12.755, 0.0], [0.0, 0.0, 14.0]], "empty": ["C -1.27 3.60 0.00", "C -0.17 2.70 0.00", "C 2.36 -2.65 0.00", "C 2.42 -1.20 0.00", "C 2.42 1.20 0.00", "C 3.75 0.69 0.00", "C 1.12 3.37 0.00", "C 2.36 2.65 0.00", "C 3.75 -0.70 0.00", "C -4.77 -1.42 0.00", "C -4.78 1.42 0.00", "C -3.47 0.72 0.00", "C -2.48 -2.90 0.00", "C -1.27 -3.59 0.00", "C -3.48 -0.72 0.00", "C -2.25 -1.50 0.00", "C -2.25 1.50 0.00", "C -2.48 2.90 0.00", "C -0.17 -2.70 0.00", "C 1.12 -3.37 0.00", "C 0.00 0.00 0.00", "C 1.49 0.00 0.00", "C -0.74 1.29 0.00", "C -0.74 -1.29 0.00"], "landing_from_above": ["Sb -0.73 -1.25 2.50", "C -1.27 3.60 0.01", "C -0.17 2.71 -0.01", "C 2.36 -2.65 0.03", "C 2.42 -1.20 0.02", "C 2.43 1.21 -0.02", "C 3.75 0.70 -0.01", "C 1.12 3.38 -0.02", "C 2.37 2.66 -0.03", "C 3.75 -0.70 0.01", "C -4.78 -1.42 0.00", "C -4.78 1.42 0.02", "C -3.48 0.72 0.02", "C -2.48 -2.90 -0.04", "C -1.27 -3.60 -0.04", "C -3.49 -0.72 0.02", "C -2.29 -1.51 0.03", "C -2.25 1.50 0.02", "C -2.48 2.90 0.03", "C -0.16 -2.74 0.04", "C 1.12 -3.39 0.03", "C 0.03 0.05 0.01", "C 1.49 0.02 0.00", "C -0.73 1.30 0.00", "C -0.74 -1.29 0.21"], "top_of_the_path": ["Sb -1.55 0.00 0.09", "C -1.29 3.41 -0.04", "C -0.07 2.64 -0.45", "C 2.46 -2.68 -0.56", "C 2.66 -1.24 -0.72", "C 2.66 1.24 -0.73", "C 3.92 0.71 -0.50", "C 1.20 3.39 -0.48", "C 2.46 2.69 -0.57", "C 3.92 -0.71 -0.50", "C -5.05 -1.47 0.86", "C -5.05 1.47 0.86", "C -3.88 0.75 1.06", "C -2.55 -2.80 0.41", "C -1.29 -3.40 -0.04", "C -3.88 -0.75 1.07", "C -2.70 -1.46 0.83", "C -2.69 1.46 0.84", "C -2.54 2.81 0.42", "C -0.07 -2.65 -0.44", "C 1.19 -3.39 -0.48", "C 0.57 0.01 -1.00", "C 1.90 0.01 -0.93", "C -0.19 1.26 -0.76", "C -0.18 -1.25 -0.73"]}, "run_times": ["relaxation with r²SCAN+rVV10 in our DFT code (2 atoms): 4 s on 8 vCPUs (AMD EPYC).", "starting structures, relaxed by the learned potential PET-MAD-S 1.6 (70 atoms): 69 s on 4 vCPUs (AMD EPYC).", "r²SCAN+rVV10 relaxations in our DFT code, with searches for lower electronic states, 9 runs (70 to 71 atoms): 52 to 492 s each on 16 vCPUs (AMD EPYC, AMD EPYC 9755, Intel Xeon).", "a search for resting places and paths, by the learned potential PET-MAD-S 1.6 (71 atoms): 469 s on 8 vCPUs (Intel Xeon).", "r²SCAN+rVV10 climbing elastic band in our DFT code, with a search for lower electronic states at its top (71 atoms): 3,596 s on 16 vCPUs (Intel Xeon).", "single points in our DFT code, with searches for lower electronic states, by r²SCAN+rVV10, rev-vdW-DF2, RPBE, 5 runs (1 to 71 atoms): 74 to 860 s each on 16 vCPUs (AMD EPYC, AMD EPYC 9755, Intel Xeon).", "HSE06+rVV10 single point in our DFT code, started from r²SCAN+rVV10's, with searches for lower electronic states, 2 runs (71 atoms): 26 to 29 s each on one H100.", "single points in our DFT code, with searches for lower electronic states, by r²SCAN+rVV10 (70 atoms): 201 s on 16 vCPUs (Intel Xeon).", "HSE06+rVV10 single point in our DFT code, started from r²SCAN+rVV10's, with searches for lower electronic states, 2 runs (1 to 70 atoms): 20 to 21 s each on one H200.", "r²SCAN+rVV10 relaxation of the solid metal in our DFT code (2 atoms): 18 s on 8 vCPUs (Intel Xeon)."]}